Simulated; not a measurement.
{"formula": "Lu7Ni2Te2", "space_group": "Imm2", "property": "electric field gradients and quadrupole couplings", "method": {"name": "r²SCAN", "program": "our DFT code", "known_error": "In our tests on 74 crystals, none a known magnet or with a U, 83 quadrupole couplings lay typically 10% from the measured ones, but small ones can be far off, and in four salts with nearly degenerate d orbitals Fe's Mössbauer splittings were mostly 1.6 to 3 times too large."}, "notes": ["The gradients are for atoms at rest. Vzz is the tensor's principal value of largest size. A coupling is the size of eQVzz/h, for the isotope's tabulated quadrupole moment Q (Stone, IAEA, INDC(NDS)-0833, 2021). A site's number counts its element's sites in the structure's order.", "Spin–orbit coupling is left out, which can move the gradients at and beside Lu and Te. In our tests it moved some heavy elements' by next to nothing, and Bi's in Bi₂Se₃ by over half.", "The gradient at Ni is less sure than the known error says. In our repeats of gradients over 0.3 × 10²¹ V/m² that passed our other checks, our DFT code's and VASP's sizes differed by over a quarter at 17 of 48 sites of Ni and 12 of 44 of Ir, against 4% of all others.", "The gradients are those of the magnetic state, whose order, uneven filling of the orbitals or slight distortion can give a site a gradient or an asymmetry that the structure's symmetry forbids. Where it makes a site's atoms differ, the largest is given. An NQR line leaves out the hyperfine field of that order, which would split it."], "caution": "Some of these results are doubtful; see the notes after them.", "structure": {"cell": {"a": 3.793, "b": 15.053, "c": 9.382}, "sites": [["Lu", "2a", 0, 0, 0], ["Lu", "4d", 0, 0.1349, 0.4164], ["Lu", "4d", 0, 0.3139, 0.6215], ["Lu", "4d", 0, 0.3543, 0.2725], ["Ni", "4d", 0, 0.2363, 0.9307], ["Te", "2a", 0, 0, 0.6604], ["Te", "2b", 0, 0.5, 0.7645]], "relaxed_in": "r²SCAN", "starting_structure": "a measured one from the Crystallography Open Database"}, "values": {"sites": {"Lu1": {"Vzz_1e21_V_per_m2": 15.6, "asymmetry": 0.07, "Vzz_axis": "along c (towards a neighbouring Te)", "isotope": "175Lu", "quadrupole_coupling_size_MHz": 1319, "highest_NQR_line_MHz": 282}, "Lu2": {"Vzz_1e21_V_per_m2": 11.2, "asymmetry": 0.57, "Vzz_axis": "at 83° to its shortest bond (to Ni)", "isotope": "175Lu", "quadrupole_coupling_size_MHz": 944, "highest_NQR_line_MHz": 195}, "Lu3": {"Vzz_1e21_V_per_m2": 14.4, "asymmetry": 0.03, "Vzz_axis": "at 66° to its shortest bond (to Ni)", "isotope": "175Lu", "quadrupole_coupling_size_MHz": 1217, "highest_NQR_line_MHz": 261}, "Lu4": {"Vzz_1e21_V_per_m2": 3.95, "asymmetry": 0.38, "Vzz_axis": "at 85° to its shortest bond (to Ni)", "isotope": "175Lu", "quadrupole_coupling_size_MHz": 333, "highest_NQR_line_MHz": 70.4}, "Ni": {"Vzz_1e21_V_per_m2": 5.15, "asymmetry": 0.22, "isotope": "61Ni", "quadrupole_coupling_size_MHz": 20.2, "highest_NQR_line_MHz": 10.2}, "Te1": {"Vzz_1e21_V_per_m2": -12.9, "asymmetry": 0.06}, "Te2": {"Vzz_1e21_V_per_m2": -6.42, "asymmetry": 0.49}}}, "ground_state": {"method": "r²SCAN", "program": "our DFT code", "energy_above_hull_meV_per_atom": 0, "magnetic_order": "ferromagnetic", "kind_of_order_is_decided_in_this_method": false}, "notes_on_the_results": {"notes": ["At Ni, Te1 and Te2, a coarser mesh of k-points may change the gradient by up to a quarter, or by 0.04 × 10²¹ V/m² where it is small.", "The remaining notes are on the crystal's structure and ground state.", "The magnetic order is undecided, since the lowest states are too close to rank with confidence. DFT often gives a metal weak moments that the real one lacks, so this one's may not be real."]}, "run_times": {"this_property": ["Our DFT code, r²SCAN single point with electric field gradients, 2 runs (11 atoms, spin-polarised): 2.4 min (320 k-points) and 5.2 min (864 k-points) on 16 vCPUs (AMD EPYC)."]}}